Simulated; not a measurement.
{"formula": "LiLa4NiO8", "space_group": "Cmmm", "property": "infrared spectrum", "method": {"name": "r²SCAN+U (U = 2.4 eV on Ni), from the harmonic vibrations at Γ and the Born charges, with those charges from Berry phases, and with the electronic permittivity in HSE06", "program": "dft", "known_error": "In our tests of r²SCAN on 200 measured infrared and Raman lines of 41 crystals, half of the frequencies were within 1.6% and nine in ten within 7%, soft ones worst, but no intensity was compared with a measurement; none of those tests was on a magnet."}, "notes": ["In our tests HSE06's electronic permittivity was 5% below the measured one in MnO, and 7 to 25% below PBEsol+U's in four oxides.", "By symmetry, the optical modes are 6Ag + 5B1g + 2B2g + 5B3g, seen in Raman spectra alone; 7B1u + 6B2u + 7B3u, seen in infrared spectra alone; and Au, seen in neither.", "Only a few kinds of bond are examined in naming a mode's motion, so it may also stretch others.", "The magnetic order has less symmetry than the atoms, and the modes are averaged over its domains, so any splitting that it causes is left out.", "The lines are at their harmonic, transverse frequencies. Stability away from Γ wasn't calculated. Intensities are areas, averaged over directions and for a mole of the formula as it's written. A relative one has the largest as 100, and is null where symmetry forbids the line. Brackets give the direction of the field that is absorbed. Only the main shares of the kinetic energy are given.", "The remaining notes are on the crystal's structure and ground state.", "In our tests on oxides, the gap in r²SCAN with a U missed measured ones by 0.5 eV on average, and was about as often too wide as too narrow.", "r²SCAN+U can choose the wrong magnetic order, or give one to a crystal that really has none."], "caution": "Some of these results are doubtful; see the notes after them.", "structure": {"cell": {"a": 5.312, "b": 12.866, "c": 5.315}, "sites": [["Li", "2a", 0, 0, 0], ["La", "4i", 0, 0.3628, 0], ["La", "4j", 0, 0.1364, 0.5], ["Ni", "2c", 0.5, 0, 0.5], ["O", "4i", 0, 0.1799, 0], ["O", "4j", 0, 0.3244, 0.5], ["O", "8o", 0.2543, 0, 0.2565]], "relaxed_in": "r²SCAN+U (U = 2.4 eV on Ni)", "starting_structure": "a calculated one from the Materials Project"}, "values": {"infrared_active_lines": 20, "strongest_line_cm-1": 266, "its_intensity_km_per_mol": 2591, "total_intensity_km_per_mol": 11565, "highest_polar_longitudinal_frequency_cm-1": 725, "lines": [{"frequency_cm-1": 24, "symmetry": "B3g", "relative_intensity": null, "raman_active": true, "kinetic_energy": "O 56%, La 44%"}, {"frequency_cm-1": 87, "symmetry": "B1g", "relative_intensity": null, "raman_active": true, "kinetic_energy": "La 95%"}, {"frequency_cm-1": 100, "symmetry": "B3u (∥ a)", "relative_intensity": 19, "raman_active": false, "kinetic_energy": "La 50%, O 49%"}, {"frequency_cm-1": 102, "symmetry": "B3g", "relative_intensity": null, "raman_active": true, "kinetic_energy": "La 84%, O 16%"}, {"frequency_cm-1": 107, "symmetry": "B1u (∥ c)", "relative_intensity": 28, "raman_active": false, "kinetic_energy": "La 60%, O 38%"}, {"frequency_cm-1": 116, "symmetry": "B1g", "relative_intensity": null, "raman_active": true, "kinetic_energy": "La 85%"}, {"frequency_cm-1": 126, "symmetry": "B2u (∥ b)", "relative_intensity": 0, "raman_active": false, "kinetic_energy": "La 98%"}, {"frequency_cm-1": 151, "symmetry": "B3u (∥ a)", "relative_intensity": 56, "raman_active": false, "kinetic_energy": "O 55%, La 42%"}, {"frequency_cm-1": 157, "symmetry": "B1u (∥ c)", "relative_intensity": 48, "raman_active": false, "kinetic_energy": "O 50%, La 47%"}, {"frequency_cm-1": 157, "symmetry": "B3g", "relative_intensity": null, "raman_active": true, "kinetic_energy": "La 69%, O 31%"}, {"frequency_cm-1": 161, "symmetry": "Ag", "relative_intensity": null, "raman_active": true, "kinetic_energy": "La 98%"}, {"frequency_cm-1": 180, "symmetry": "B2u (∥ b)", "relative_intensity": 2, "raman_active": false, "kinetic_energy": "Ni 73%, La 15%"}, {"frequency_cm-1": 184, "symmetry": "B3u (∥ a)", "relative_intensity": 3, "raman_active": false, "kinetic_energy": "O 64%, La 24%"}, {"frequency_cm-1": 187, "symmetry": "B2g", "relative_intensity": null, "raman_active": true, "kinetic_energy": "O 100%"}, {"frequency_cm-1": 193, "symmetry": "B2u (∥ b)", "relative_intensity": 72, "raman_active": false, "kinetic_energy": "Li 69%, O 28%"}, {"frequency_cm-1": 227, "symmetry": "B1u (∥ c)", "relative_intensity": 0, "raman_active": false, "kinetic_energy": "O 54%, Ni 37%"}, {"frequency_cm-1": 230, "symmetry": "B1g", "relative_intensity": null, "raman_active": true, "kinetic_energy": "O 95%"}, {"frequency_cm-1": 231, "symmetry": "Ag", "relative_intensity": null, "raman_active": true, "kinetic_energy": "La 98%"}, {"frequency_cm-1": 234, "symmetry": "B3g", "relative_intensity": null, "raman_active": true, "kinetic_energy": "O 97%"}, {"frequency_cm-1": 239, "symmetry": "B3u (∥ a)", "relative_intensity": 0, "raman_active": false, "kinetic_energy": "O 63%, Ni 27%"}, {"frequency_cm-1": 261, "symmetry": "B1g", "relative_intensity": null, "raman_active": true, "kinetic_energy": "O 88%"}, {"frequency_cm-1": 266, "symmetry": "B2u (∥ b)", "relative_intensity": 100, "raman_active": false, "kinetic_energy": "O 68%"}, {"frequency_cm-1": 299, "symmetry": "Au", "relative_intensity": null, "raman_active": false, "kinetic_energy": "O 100%"}, {"frequency_cm-1": 307, "symmetry": "B1u (∥ c)", "relative_intensity": 0, "raman_active": false, "kinetic_energy": "O 88%"}, {"frequency_cm-1": 314, "symmetry": "B3g", "relative_intensity": null, "raman_active": true, "kinetic_energy": "O 100%"}, {"frequency_cm-1": 336, "symmetry": "B1g", "relative_intensity": null, "raman_active": true, "kinetic_energy": "O 97%"}, {"frequency_cm-1": 361, "symmetry": "Ag", "relative_intensity": null, "raman_active": true, "kinetic_energy": "O 98%"}, {"frequency_cm-1": 399, "symmetry": "B2u (∥ b)", "relative_intensity": 2, "raman_active": false, "kinetic_energy": "O 86%"}, {"frequency_cm-1": 409, "symmetry": "Ag", "relative_intensity": null, "raman_active": true, "kinetic_energy": "O 99%"}, {"frequency_cm-1": 428, "symmetry": "B1u (∥ c)", "relative_intensity": 26, "raman_active": false, "kinetic_energy": "O 79%, Ni 18%"}, {"frequency_cm-1": 432, "symmetry": "B3u (∥ a)", "relative_intensity": 26, "raman_active": false, "kinetic_energy": "O 79%, Ni 18%"}, {"frequency_cm-1": 519, "symmetry": "B2u (∥ b)", "relative_intensity": 0, "raman_active": false, "kinetic_energy": "O 94%"}, {"frequency_cm-1": 521, "symmetry": "Ag", "relative_intensity": null, "raman_active": true, "kinetic_energy": "O 100%"}, {"frequency_cm-1": 524, "symmetry": "B3u (∥ a)", "relative_intensity": 7, "raman_active": false, "kinetic_energy": "Li 91%", "motion": "stretches Li–O"}, {"frequency_cm-1": 528, "symmetry": "B1u (∥ c)", "relative_intensity": 7, "raman_active": false, "kinetic_energy": "Li 91%", "motion": "stretches Li–O"}, {"frequency_cm-1": 543, "symmetry": "B2g", "relative_intensity": null, "raman_active": true, "kinetic_energy": "O 100%", "motion": "stretches Ni–O"}, {"frequency_cm-1": 677, "symmetry": "B3u (∥ a)", "relative_intensity": 25, "raman_active": false, "kinetic_energy": "O 72%, Ni 25%", "motion": "stretches Ni–O"}, {"frequency_cm-1": 681, "symmetry": "B1u (∥ c)", "relative_intensity": 24, "raman_active": false, "kinetic_energy": "O 73%, Ni 25%", "motion": "stretches Ni–O"}, {"frequency_cm-1": 694, "symmetry": "Ag", "relative_intensity": null, "raman_active": true, "kinetic_energy": "O 100%", "motion": "stretches Ni–O"}]}, "ground_state": {"method": "r²SCAN+U", "program": "dft", "energy_above_hull_meV_per_atom": 0, "magnetic_order": "antiferromagnetic"}, "notes_on_the_results": {"notes": ["The Born charges, as means over directions and each element's atoms, are 1.36 for Li, 4.14 for La, 1.88 for Ni and −2.48 for O. A line's dipole needn't follow from the mean Born charges, since their principal values run from −3.34 to −2.21 for O.", "The lowest vibration at Γ, at 24 cm⁻¹, is too near zero to tell whether the crystal would distort."]}, "run_times": {"this_property": ["r²SCAN+U finite-difference Γ-point phonons with their ground state (28 atoms, 45 k-points, spin-polarised): 5.6 min on 16 vCPUs (AMD EPYC).", "r²SCAN+U single point with Berry-phase polarisation, 27 runs (28 atoms, 80 k-points, spin-polarised): 38 s to 2.9 min each on 16 vCPUs (Intel Xeon), summing to 44 min.", "HSE06 single point (28 atoms, 12 k-points, spin-polarised): 4.5 min on 16 vCPUs (Intel Xeon).", "HSE06 DFPT permittivity and Born charges with their ground state (28 atoms, 12 k-points, further k-points of its own for the field's response, spin-polarised): 7.0 min on 32 vCPUs (Intel Xeon).", "Together these used 18 vCPU-hours."]}}